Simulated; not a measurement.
{"formula": "MgMnGaO4", "space_group": "P4_122", "property": "band gap", "method": {"name": "HSE06, without phonons or spin–orbit coupling", "program": "dft", "known_error": "In our tests on 44 magnetic insulators of 3d metals, HSE06 missed the measured gap, mostly an edge of absorption, by 0.7 eV on average, and was usually too wide."}, "notes": ["Whether the gap is direct is judged in the zone of the magnetic cell, which is twice as large as the crystal's primitive cell and folds its bands.", "Excitations within a partly filled d shell can absorb light far below this gap.", "The remaining notes are on the crystal's structure and ground state.", "r²SCAN+U can choose the wrong magnetic order, or give one to a crystal that really has none."], "caution": "The crystal's structure or ground state is in some doubt; see the notes after the results.", "structure": {"cell": {"a": 5.804, "c": 8.831}, "sites": [["Mg", "4c", 0.2484, 0.2484, 0.375], ["Mn", "4a", 0, 0.2512, 0], ["Ga", "4b", 0.5, 0.2504, 0], ["O", "8d", 0.0295, 0.2489, 0.7502], ["O", "8d", 0.2498, 0.4806, 0.9853]], "relaxed_in": "r²SCAN+U (U = 1.7 eV on Mn)", "starting_structure": "a calculated one from the Open Quantum Materials Database"}, "values": {"band_gap_eV": 3.24, "gap_type": "direct", "least_direct_gap_eV": 3.24, "sizes_of_the_largest_moments_within_atomic_spheres_μB": {"Mn": 3.36}}, "ground_state": {"method": "r²SCAN+U", "program": "dft", "energy_above_hull_meV_per_atom": 33, "band_gap_eV": 1.74, "magnetic_order": "antiferromagnetic"}, "notes_on_the_results": {"notes": ["The remaining notes are on the crystal's structure and ground state.", "In rougher runs, whose k-points may differ, another magnetic order lies only 2.0 meV per Mn above the one that is given, and has a gap in r²SCAN+U that is about 0.5 eV narrower."]}, "run_times": {"this_property": ["HSE06 single point with band energies (56 atoms, 8 k-points, bands at 5 k-points, spin-polarised): 81 s on 32 vCPUs (AMD EPYC)."]}}